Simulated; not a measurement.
{"material": "amorphous Al₂O₃", "defect": "Be in place of Al", "method": "These results are calculated by density functional theory, in the hybrid HSE06 unless a key names another functional. The film is modelled by 6 periodic cells, with no surface, which were chosen from 8 for a low energy and a wide gap. First the learned potential PET-MAD-S 1.6 quenched them from the melt at about 60 K/ps, with springs to keep hot anions from pairing. r²SCAN then aged each by keeping whichever of over 100 local disturbances lowered it, and r²SCAN+rVV10 relaxed it to zero stress. Plain r²SCAN then relaxed its atoms once more. Each site is a random Al atom of a cell. The film only relaxes about the defect, and isn't melted or annealed with it, so an impurity that was there during growth may be bonded otherwise. Our plane-wave PAW DFT code relaxed each charge at fixed volume and spin, first in r²SCAN (500 eV) from distorted starts and from the neighbouring charges' structures, and then in HSE06 (450 eV) from the best of those, at the k-point (¼, ¼, ¼), with Γ too for the band edges. Spin–orbit coupling and zero-point motion are left out. Charged cells have Kumagai and Oba's correction, and vertical levels that of Gake et al., both in our own code, with the film's dielectric constants from perturbation theory in r²SCAN, at Γ in one to three of its cells.", "known_error": "In our tests, mostly on vacancies, H and main-group guests in oxides and nitrides, a site's thermodynamic level in HSE06 moved by 0.05 eV in VASP at the same structures (root mean square), by 0.2 in a cell four times as large, and by 0.2 with 60% more starts, which moved a mean of six sites by 0.1. Most hardly moved, and a few by 1 eV or more. Those starts moved HSE06's vertical levels by 0.4 eV, and formation energies in both HSE06 and r²SCAN by 0.2, apart from two sites in Si₃N₄. Where we compared them, HSE06's gaps of such cells lay from about 1.5 eV under measured ones (SiO₂ and AlN) to about 1 over (Nb₂O₅), so whether a level near an edge is in a real film's gap isn't settled.", "check_against_measurements": "In HSE06, eleven vertical levels in amorphous oxides were 0.9 eV from measured absorption, photoemission and detrapping energies (root mean square), which misses our bar of 0.6, though an absorption also has the attraction that these leave out. The error in a change was 1.2 eV, against 2.1 for predicting none. HSE06's thermodynamic levels in two silicate glasses failed against redox potentials in melts: under 80% of pairs were in order, and changes were worse than predicting none. A melt compensates each charge and these cells don't, and the errors follow the defect's charge, by about 1 eV for each unit.", "definitions": "A level is the Fermi level at which two relaxed charges are equal in energy, whatever barrier lies between them. A vertical level keeps the atoms of its first charge, and has no attraction between electron and hole. Each method's edges are its own highest filled and lowest empty levels of the same cell with nothing added. They can be tail states, and they and the film's own traps can lie on the miscoordinated atoms that a fast quench leaves. U is the level at which a charge gains an electron less that at which it loses one. It is given only at sites where every carrier is on or beside the defect, and the spin on the Be changes in both steps with no bond between anions made or broken, so its mean needn't be the difference of the mean levels. A carrier counts as spread if under about half of it lies in a sphere of 15 atoms' volume. So small a cell can't hold a shallow, hydrogen-like state. A state with no unpaired electron is spin-restricted. Each method has its own state of each charge, which is the lowest that it found, except that one with a spread carrier has to be 0.7 eV lower to count, and one with a carrier trapped elsewhere 0.5 eV. Charges that weren't tried can be lower, as the film itself can trap further carriers. A bond is any contact within 0.45 Å of the covalent radii's sum that no third atom bridges at over 80°. Formation energies have the Fermi level at the method's own valence edge, and exchange atoms with hcp Be and fcc Al. They leave out what the glass itself gained, where undoing the defect shows a gain. If the Be held all the change, its formal valence would be the charge plus 3. An atom's spin or share is that in its Voronoi cell.", "charges_tried": ["0", "−1"], "site": "2 of 6", "place_angstrom": [9.06, 8.56, 5.36], "bonds_of_the_Al_that_was_there_in_r2scan": "O at 1.75, O at 1.80, O at 1.82, O at 1.90, O at 1.93 Å", "the_host_cells_atoms_by_number_of_bonds_in_r2scan": {"Al": {"4": 15, "5": 23, "6": 6}, "O": {"3": 53, "4": 13}}, "structure_before_relaxing_made_from_the_r2scan_host": {"lattice_angstrom": [[10.613, 0.201, -0.081], [0.205, 10.437, 0.081], [-0.082, 0.079, 10.507]], "positions_angstrom": {"Al1": [0.09, 1.56, 0.84], "Al2": [10.36, 4.73, 2.03], "Al3": [6.08, 9.12, 5.41], "Al4": [9.08, 7.19, 0.72], "Al5": [10.92, 10.19, 6.19], "Al6": [1.1, 4.56, 4.69], "Al7": [6.62, 8.23, 0.24], "Al8": [1.17, 6.33, 0.69], "Al9": [4.14, 3.89, 6.07], "Al10": [7.08, 5.2, 1.77], "Al11": [8.58, 2.74, 2.85], "Al12": [2.58, 0.48, 10.49], "Al13": [9.51, 4.34, 10.03], "Al14": [2.22, 7.5, 3.26], "Al15": [2.23, 0.08, 2.8], "Al16": [2.49, 2.92, 2.47], "Al17": [5.13, 1.25, 6.06], "Al18": [7.21, 7.86, 8.08], "Al19": [0.53, 5.56, 7.91], "Al20": [8.42, 10.6, 7.16], "Al21": [1.73, 3.21, 9.79], "Al22": [7.7, 0.56, 4.2], "Al23": [4.94, 3.39, 0.65], "Al24": [4.23, 6.46, 1.15], "Al25": [4.42, 6.78, 4.52], "Al26": [8.57, 10.39, 1.24], "Al27": [3.4, 0.84, 7.99], "Al28": [3.11, 9.39, 5.75], "Al29": [7.22, 7.48, 3.51], "Al30": [3.38, 5.25, 9.05], "Al31": [4.31, 8.61, 8.99], "Al32": [5.32, 0.55, 1.58], "Al33": [9.28, 2.84, 5.79], "Al34": [1.35, 7.0, 5.89], "Al35": [0.6, 8.96, 0.97], "Al36": [8.89, 1.88, 8.99], "Al37": [0.77, 8.59, 8.83], "Al38": [8.07, 4.79, 7.88], "Al39": [5.87, 0.5, 9.29], "Al40": [1.98, 2.05, 5.36], "Al41": [5.67, 2.74, 3.42], "Al42": [5.21, 6.2, 7.2], "Al43": [8.29, 5.3, 4.63], "O44": [8.32, 8.74, 7.01], "O45": [2.55, 9.13, 3.89], "O46": [5.61, 7.96, 4.1], "O47": [4.9, 7.86, 0.37], "O48": [7.68, 9.16, 4.2], "O49": [2.32, 1.61, 3.64], "O50": [1.3, 4.11, 2.92], "O51": [4.42, 4.56, 7.69], "O52": [2.65, 3.84, 5.13], "O53": [8.09, 3.51, 9.12], "O54": [4.93, 5.49, 5.53], "O55": [3.56, 0.18, 1.6], "O56": [6.92, 5.65, 3.52], "O57": [7.93, 7.68, 9.81], "O58": [6.89, 6.04, 7.9], "O59": [4.64, 10.19, 5.4], "O60": [0.76, 0.08, 1.77], "O61": [8.58, 7.0, 4.72], "O62": [9.1, 1.82, 7.19], "O63": [3.36, 1.94, 6.51], "O64": [9.35, 4.43, 3.54], "O65": [6.83, 9.94, 0.89], "O66": [7.57, 0.63, 8.7], "O67": [8.4, 4.39, 6.17], "O68": [5.33, 2.82, 5.15], "O69": [6.1, 9.01, 8.99], "O70": [10.71, 7.76, 10.08], "O71": [4.14, 6.87, 8.51], "O72": [3.13, 7.54, 5.64], "O73": [3.75, 6.57, 2.88], "O74": [10.49, 2.8, 9.6], "O75": [10.85, 8.54, 5.49], "O76": [1.85, 2.16, 0.93], "O77": [9.48, 8.92, 1.32], "O78": [8.15, 2.31, 4.53], "O79": [1.4, 6.33, 4.22], "O80": [1.78, 4.55, 8.55], "O81": [2.77, 6.14, 10.64], "O82": [0.5, 5.4, 6.19], "O83": [0.35, 2.83, 5.37], "O84": [1.73, 7.82, 1.67], "O85": [5.88, 7.9, 6.69], "O86": [1.59, 0.27, 5.76], "O87": [7.36, 7.29, 1.71], "O88": [10.36, 6.49, 1.81], "O89": [0.6, 4.6, 0.35], "O90": [8.48, 0.91, 2.59], "O91": [5.16, 1.19, 7.84], "O92": [9.6, 5.42, 8.55], "O93": [9.32, 0.88, 0.03], "O94": [9.36, 10.47, 5.44], "O95": [4.26, 3.12, 2.33], "O96": [1.21, 7.22, 7.77], "O97": [6.96, 3.41, 2.33], "O98": [9.81, 3.02, 1.61], "O99": [6.74, 0.37, 5.86], "O100": [2.28, 1.61, 9.1], "O101": [5.49, 5.13, 0.93], "O102": [5.94, 1.0, 3.18], "O103": [5.6, 1.76, 0.26], "O104": [8.56, 5.19, 0.74], "O105": [3.3, 9.5, 7.62], "O106": [3.5, 3.78, 10.14], "O107": [4.25, 10.33, 9.73], "O108": [1.6, 9.6, 10.1], "O109": [10.49, 9.99, 7.86], "Be110": [9.06, 8.56, 5.36]}}, "gap_in_hse06_ev": 5.55, "gap_in_r2scan_ev": 4.45, "levels": [{"charges": "0/−1", "above_valence_edge_in_hse06_ev": 0.97, "below_conduction_edge_in_hse06_ev": 4.59, "above_valence_edge_in_r2scan_ev": 0.24, "notes_on_hse06": ["Here a carrier lies mainly on the film's atoms beyond the defect's first neighbours at charge 0, in a trap that the film has anyway or that the defect made."]}], "states_in_hse06": [{"charge": "0", "unpaired_electrons": 1, "carriers": "some trapped elsewhere in the film", "lowest_of_the_charges_tried_at_fermi_levels": "below 0.97 eV", "formation_energy_in_r2scan_ev": 3.33, "bonds_of_the_added_Be": "O at 1.53, O at 1.63, O at 1.64, O at 1.96 Å", "atoms_with_most_spin": [{"atom": "O88", "spin": 0.69, "from_the_added_atom_angstrom": 4.3, "bonds": "Al at 1.84, Al at 1.86, Al at 2.13 Å"}, {"atom": "O104", "spin": 0.23, "from_the_added_atom_angstrom": 5.6, "bonds": "Al at 1.84, Al at 1.87, Al at 2.03, Al at 2.32 Å"}], "other_minima": [{"uncorrected_energy_over_this_in_hse06_ev": 0.31, "unpaired_electrons": 1}], "unpaired_electrons_tried_in_either_method": [1], "starts": {"HSE06": 3, "r²SCAN": 9}, "largest_force_ev_per_angstrom": 0.035, "relaxed_positions_of_atoms_that_moved_over_0.15_angstrom": {"Al2": [10.49, 4.7, 2.14], "Al5": [10.82, 10.15, 6.09], "Al6": [0.92, 4.5, 4.69], "Al11": [8.46, 2.57, 2.69], "Al29": [7.33, 7.46, 3.61], "Al33": [9.22, 2.59, 5.75], "Al34": [1.15, 7.03, 5.82], "Al36": [8.78, 1.95, 9.09], "Al43": [8.45, 5.28, 4.73], "O50": [1.46, 4.17, 2.9], "O53": [8.08, 3.61, 9.26], "O56": [7.16, 5.58, 3.52], "O61": [8.46, 6.97, 4.99], "O62": [8.97, 1.92, 7.35], "O64": [9.77, 4.68, 3.78], "O75": [10.57, 8.54, 5.47], "O78": [7.98, 2.45, 4.38], "O79": [1.25, 6.35, 4.17], "O84": [1.53, 7.7, 1.72], "O88": [10.18, 6.51, 1.84], "O93": [9.28, 1.01, 0.12], "O94": [9.41, 10.98, 5.48], "O97": [6.97, 3.41, 2.17], "O98": [9.86, 3.03, 1.77], "O104": [8.69, 5.29, 0.8], "Be110": [8.96, 8.3, 5.58]}}, {"charge": "−1", "unpaired_electrons": 0, "lowest_of_the_charges_tried_at_fermi_levels": "above 0.97 eV", "formation_energy_in_r2scan_ev": 3.57, "correction_included_in_hse06_ev": 0.32, "bonds_of_the_added_Be": "O at 1.53, O at 1.64, O at 1.64, O at 1.95 Å", "unpaired_electrons_tried_in_either_method": [0], "starts": {"HSE06": 1, "r²SCAN": 7}, "largest_force_ev_per_angstrom": 0.014, "relaxed_positions_of_atoms_that_moved_over_0.15_angstrom": {"Al5": [10.83, 10.14, 6.05], "Al6": [0.94, 4.54, 4.64], "Al11": [8.45, 2.56, 2.68], "Al29": [7.32, 7.44, 3.63], "Al33": [9.23, 2.58, 5.73], "Al34": [1.19, 7.05, 5.81], "Al43": [8.46, 5.27, 4.72], "O50": [1.45, 4.17, 2.85], "O56": [7.15, 5.55, 3.51], "O61": [8.44, 6.96, 5.0], "O62": [8.99, 1.91, 7.33], "O64": [9.79, 4.74, 3.75], "O75": [10.57, 8.53, 5.43], "O78": [8.0, 2.45, 4.37], "O93": [9.23, 1.01, 0.13], "O94": [9.43, 10.97, 5.45], "O97": [6.94, 3.37, 2.17], "O98": [9.86, 3.04, 1.78], "Be110": [8.96, 8.28, 5.57]}}]}